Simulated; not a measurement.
{"formula": "ScCoH3", "space_group": "Cmcm", "property": "electric field gradients and quadrupole couplings", "method": {"name": "r²SCAN", "program": "dft", "known_error": "In our tests on 74 crystals, none a known magnet or with a U, 83 quadrupole couplings lay typically 10% from the measured ones, but small ones can be far off, and in four salts with nearly degenerate d orbitals Fe's Mössbauer splittings were mostly 1.6 to 3 times too large."}, "notes": ["The gradients are for atoms at rest. Vzz is the tensor's principal value of largest size. A coupling is the size of eQVzz/h, for the isotope's tabulated quadrupole moment Q (Stone, IAEA, INDC(NDS)-0833, 2021). A site's number counts its element's sites in the structure's order.", "The gradients are those of the magnetic state, whose order, uneven filling of the orbitals or slight distortion can give a site a gradient or an asymmetry that the structure's symmetry forbids. Where it makes a site's atoms differ, the largest is given. An NQR line leaves out the hyperfine field of that order, which would split it.", "Our tests had no ²H.", "The remaining notes are on the crystal's structure and ground state.", "r²SCAN can choose the wrong magnetic order, or give one to a crystal that really has none."], "caution": "The crystal's structure or ground state is in some doubt; see the notes after the results.", "values": {"sites": {"Sc": {"Vzz_1e21_V_per_m2": -1.76, "asymmetry": 0.38, "Vzz_axis": "along a", "isotope": "45Sc", "quadrupole_coupling_size_MHz": 9.36, "highest_NQR_line_MHz": 1.98}, "Co": {"Vzz_1e21_V_per_m2": 2.25, "asymmetry": 0.57, "isotope": "59Co", "quadrupole_coupling_size_MHz": 22.9, "highest_NQR_line_MHz": 4.73}, "H1": {"Vzz_1e21_V_per_m2": 0.48, "asymmetry": 0.34, "isotope": "2H", "quadrupole_coupling_size_MHz": 0.033, "highest_NQR_line_MHz": 0.028}, "H2": {"Vzz_1e21_V_per_m2": 0.74, "asymmetry": 0.14, "isotope": "2H", "quadrupole_coupling_size_MHz": 0.051, "highest_NQR_line_MHz": 0.04}}}, "structure": {"cell": {"a": 3.481, "b": 10.449, "c": 4.286}, "sites": [["Sc", "4c", 0, 0.1288, 0.25], ["Co", "4c", 0, 0.4198, 0.25], ["H", "4c", 0, 0.9237, 0.25], ["H", "8f", 0, 0.3141, 0.5041]], "relaxed_in": "r²SCAN", "starting_structure": "a calculated one, made by putting other elements into a structure from the Materials Project or the Crystallography Open Database and relaxing it with the learned potential PET-OMat"}, "ground_state": {"method": "r²SCAN", "program": "dft", "energy_above_hull_meV_per_atom": 0, "magnetic_order": "antiferromagnetic"}, "notes_on_the_results": {"notes": ["The remaining notes are on the crystal's structure and ground state.", "Calculated moments can open a gap as narrow as this crystal's in one that is really a metal, as r²SCAN's do in TaSe₂, though a real gap may also be wider."]}, "run_times": {"this_property": ["r²SCAN single point with electric field gradients (20 atoms, 240 k-points, spin-polarised): 17 s on 16 vCPUs (Intel Xeon)."]}}